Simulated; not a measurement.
{"formula": "LiNO3", "space_group": "R-3c", "property": "relaxed structure and ground state", "method": {"name": "optB86b-vdW", "program": "VASP 6.6.1", "in_general": "The crystal is relaxed with density functional theory in VASP, a plane-wave PAW code, using optB86b-vdW, a nonlocal van der Waals functional, with spin. DFT starts from a learned potential's guess (PET-MAD or PET-OMat) where that lies near the starting structure, and from the starting structure too where the guess goes far. A few collinear magnetic orders are tried wherever a moment survives, and the relaxation keeps the starting symmetry unless such an order lowers it. All this is at 0 K, for perfectly ordered crystals, without zero-point energy, spin–orbit coupling or a Hubbard U. VASP gives the energies, forces and stresses, and our own optimiser moves the atoms and the cell, with the stress corrected for the finite cutoff."}, "structure": {"cell": {"a": 4.7, "c": 14.975}, "sites": [["Li", "6b", 0, 0, 0], ["N", "6a", 0, 0, 0.25], ["O", "18e", 0.2686, 0, 0.25]], "relaxed_in": "optB86b-vdW", "starting_structure": "a calculated one from the Materials Project", "before_relaxation": {"space_group": "R-3c", "cell": {"a": 4.655, "c": 14.836}, "sites": [["Li", "6b", 0, 0, 0], ["N", "6a", 0, 0, 0.25], ["O", "18e", 0.2702, 0, 0.25]]}}, "values": {"volume_Å3_per_atom": 9.55, "density_g_per_cm3": 2.4, "formation_energy_eV_per_atom": -1.107, "band_gap_eV": 3.07, "least_direct_gap_eV": 3.42, "magnetic_order": "none"}, "notes_on_the_results": {"notes": ["Relaxed LiNO₃: space group R-3c, 10 atoms in the primitive cell, 9.55 Å³ per atom, 2.40 g/cm³", "Neighbours: Li has 6 O at 2.14 Å [LiO₆ octahedron]. N has 3 O at 1.26 Å. O has 1 N at 1.26 Å and 2 Li at 2.14 Å. The shortest Li–Li distance is 3.69 Å.", "Formation energy: −1.107 eV per atom, from bcc Li (space group Im-3m), N₂ molecules and O₂ molecules.", "Magnetism: no moments survive from a start with parallel spins.", "Band gap (optB86b-vdW): 3.07 eV, indirect, from a point near k = (0.24, 0.38, 1) to a point near k = (0, 0, 0.69). The least direct gap is 3.42 eV, at the zone-boundary point k = (0, 0.5, 1). Here k is in the reciprocal axes of the conventional cell."]}, "run_times": {"this_calculation": ["VASP, optB86b-vdW single point, 2 runs (10 atoms): 26 s (4×4×4 k-mesh, spin-polarised, light settings) and 35 s (200 k-points) on 16 vCPUs (AMD EPYC).", "The learned potential PET-OMat, finite-difference Hessian to precondition DFT's relaxation (10 atoms): 13 s on 4 vCPUs (AMD EPYC).", "VASP, optB86b-vdW relaxation (10 atoms, 4×4×4 k-mesh, 4 steps): 62 s on 16 vCPUs (AMD EPYC).", "VASP, optB86b-vdW single point with band energies (10 atoms, 108 k-points, bands at 172 k-points): 65 s on 16 vCPUs (AMD EPYC).", "Together these used 51 vCPU-minutes."]}}